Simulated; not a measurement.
{"formula": "YS", "space_group": "Fm-3m", "property": "phonon-limited electrical resistivity", "method": {"name": "Harmonic phonons and their coupling to the electrons by linear response in r²SCAN, without spin–orbit coupling, and then the Boltzmann equation, whose result our own script scales to the converged plasma energy", "program": "dft", "known_error": "In our tests it gave 0.35 to 1.6 times the measured resistivities of 37 compounds, and typically 0.85 times."}, "notes": ["The mesh of phonons stands for a supercell 16 Å wide. The electrons' smearing of 0.4 eV, with which the phonons were calculated, can hide a weak charge-density wave. For the sums over the Fermi surface, the phonons and their coupling were interpolated onto a much denser mesh.", "The wire is a square one along an edge of the cubic cell, whose walls scatter every electron diffusely. Wires in other directions may differ: in our two tests on cubic metals, they gave up to 7% more in NiAl, and about twice as much in ReO₃.", "In our tests on 20 superconductors, λ in r²SCAN was typically 1.5 times the value inferred from experiment."], "caution": "Some of these results are doubtful; see the notes after them.", "structure": {"cell": {"a": 5.526}, "sites": [["Y", "4a", 0, 0, 0], ["S", "4b", 0.5, 0.5, 0.5]], "relaxed_in": "r²SCAN", "starting_structure": "a measured one from the Crystallography Open Database"}, "values": {"resistivity_300K_microohm_cm": 24, "resistivity_rise_300K_percent_per_K": 0.36, "resistivity_77K_microohm_cm": 4.3, "resistivity_of_8nm_wire_along_best_of_three_axes_300K_microohm_cm": 33, "current_weighted_mean_free_path_300K_nm": 4.3, "drude_lifetime_300K_fs": 4.3, "electronic_thermal_conductivity_by_wiedemann_franz_300K_W_per_m_K": 30, "plasma_energy_eV": 6.9, "root_mean_square_fermi_speed_1e6_m_per_s": 0.92, "states_of_both_spins_at_fermi_level_per_eV_per_atom": 0.45, "electron_phonon_coupling_lambda": 0.71, "transport_electron_phonon_coupling": 1.01, "phonon_energy_below_which_half_of_the_transport_coupling_lies_meV": 12, "phonon_energy_below_which_half_of_the_resistivity_at_77K_lies_meV": 12}, "ground_state": {"method": "r²SCAN", "program": "dft", "energy_above_hull_meV_per_atom": 0, "magnetic_order": "none"}, "notes_on_the_results": {"notes": ["In μΩ cm, the resistivity is 1207 times the transport coupling, λ_tr, over the square of the plasma energy in eV, times 0.97 for how fully 300 K excites the phonons, and times 0.97 for the rest: the current favours the states that scatter least, and the bands change within kT of the Fermi level. The rise with temperature and the value at 77 K are by Ziman's formula, which at 77 K lay 10 to 80% above the full Boltzmann equation in our tests.", "The mean free path isn't scaled to the converged plasma energy, and its convergence with the mesh for the Fermi surface wasn't checked. With an eighth of the points on the mesh for the Fermi surface, the resistivity comes out within 1%, and the wire's differs by 4%. The full mesh's density of states is within 3% of the converged one. The phonons' own mesh wasn't refined."]}, "run_times": {"this_property": ["r²SCAN single point (2 atoms, 6×6×6 k-mesh): 4 s on 4 vCPUs (AMD EPYC).", "r²SCAN relaxation, 2 runs (2 atoms, 2 steps): 6 s (13×13×13 k-mesh) and 7 s (17×17×17 k-mesh) on 4 vCPUs (AMD EPYC).", "r²SCAN DFPT electron–phonon coupling with its ground state, Boltzmann resistivity and Eliashberg equations (2 atoms, 12×12×12 k-mesh, 4×4×4 q-mesh, 30×30×30 fine k- and q-mesh): 4.8 min on 16 vCPUs (AMD EPYC).", "Together these used 78 vCPU-minutes."]}}